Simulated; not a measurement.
{"formula": "SrScO(AsO4)", "space_group": "C2/c", "property": "Seebeck coefficient against doping and temperature", "of": {"carriers": "holes"}, "method": {"name": "Boltzmann equation at a constant relaxation time, on r²SCAN's bands with spin–orbit coupling", "program": "The DFT code and BoltzTraP2 26.3.1", "known_error": "In our only tests with gaps over 1 eV in r²SCAN, on three oxides and TiCoSb, whose gaps reach 2.2 eV, it fell short of all 14 measured coefficients, typically by a third."}, "notes": ["BoltzTraP2 interpolated the bands from 443 k-points that symmetry leaves distinct, and misses further points near the edges by about 1 meV.", "Each mass is that of one parabolic band with as many holes and the same conductivity or Seebeck coefficient.", "While one sign of carrier conducts, the coefficient depends on how the relaxation time changes with energy, and not on its length. The second set of values has scattering in proportion to the density of states, which in doped crystals missed measurements by more, nearly always falling short, and sometimes had the wrong sign.", "The highest power factor is sought among the dopings of 10¹⁷ to 10²¹ per cm³ that give the coefficient the carriers' own sign, and leave the Fermi level within 0.5 eV of the gap.", "Doping only moves the Fermi level in the static crystal's bands, which is crude at 10²¹ per cm³. Phonon drag and polarons are left out, and whether the crystal can be so doped or so heated isn't calculated.", "The remaining notes are on the crystal's structure and ground state.", "The gap in r²SCAN is typically 20 to 30% too narrow, by our tests."], "caution": "Some of these results are doubtful; see the notes after them.", "structure": {"cell": {"a": 6.966, "b": 9.352, "c": 7.308, "beta": 112.55}, "sites": [["Sr", "4e", 0, 0.3272, 0.25], ["Sc", "4a", 0, 0, 0], ["As", "4e", 0, 0.6804, 0.25], ["O", "4e", 0, 0.0761, 0.25], ["O", "8f", 0.1046, 0.2159, 0.6214], ["O", "8f", 0.1743, 0.4285, 0.9176]], "relaxed_in": "r²SCAN", "starting_structure": "a calculated one from the Alexandria database"}, "values": {"net_doping_per_cm3": [1e+18, 1e+19, 1e+20, 1e+21], "seebeck_coefficient_microvolt_per_K": {"300 K": [718, 520, 321, 113], "600 K": [751, 553, 354, 147], "900 K": [774, 575, 376, 174]}, "seebeck_coefficient_with_scattering_by_density_of_states_microvolt_per_K": {"300 K": [734, 536, 340, 143], "600 K": [763, 565, 365, 152], "900 K": [769, 570, 371, 160]}, "seebeck_coefficient_by_axis_microvolt_per_K": {"best conducting": {"300 K": [719, 520, 321, 113], "600 K": [751, 553, 353, 147], "900 K": [773, 574, 375, 172]}, "second": {"300 K": [618, 419, 219, 8], "600 K": [760, 562, 370, 253], "900 K": [889, 691, 496, 320]}, "third": {"300 K": [623, 425, 226, 40], "600 K": [821, 624, 433, 309], "900 K": [945, 746, 550, 360]}}, "conductivity_over_relaxation_time_1e18_per_ohm_m_s": {"300 K": [0.021, 0.21, 2.1, 21], "600 K": [0.02, 0.2, 1.9, 19], "900 K": [0.017, 0.17, 1.7, 16]}, "conductivity_over_relaxation_time_by_axis_1e18_per_ohm_m_s": {"best conducting": {"300 K": [0.063, 0.63, 6.3, 61], "600 K": [0.058, 0.58, 5.8, 56], "900 K": [0.05, 0.5, 5.0, 47]}, "second": {"300 K": [0.00039, 0.0038, 0.035, 0.14], "600 K": [0.00021, 0.0021, 0.02, 0.16], "900 K": [0.00025, 0.0025, 0.025, 0.27]}, "third": {"300 K": [0.0001, 0.00099, 0.009, 0.038], "600 K": [6.9e-05, 0.00069, 0.0068, 0.066], "900 K": [0.00011, 0.0011, 0.011, 0.13]}}, "fermi_level_below_the_valence_band_top_eV": {"300 K": [-0.16, -0.1, -0.04, 0.05], "600 K": [-0.36, -0.24, -0.12, 0.03], "900 K": [-0.57, -0.39, -0.21, -0.01]}, "conductivity_mass_in_electron_masses": {"300 K": [1.3, 1.3, 1.3, 1.4], "600 K": [1.4, 1.4, 1.4, 1.5], "900 K": [1.7, 1.7, 1.7, 1.8]}, "seebeck_mass_in_electron_masses": {"300 K": [5.7, 5.7, 5.6, 4.2], "600 K": [3.7, 3.7, 3.6, 3.0], "900 K": [2.9, 2.9, 2.9, 2.5]}, "highest_power_factor_over_relaxation_time_1e10_W_per_m_K2_s": {"300 K": 33, "600 K": 43, "900 K": 48}, "doping_at_that_power_factor_per_cm3": {"300 K": 5e+20, "600 K": 6e+20, "900 K": 8e+20}, "seebeck_coefficient_at_that_power_factor_microvolt_per_K": {"300 K": 185, "600 K": 190, "900 K": 191}, "gap_of_these_bands_eV": 3.57}, "ground_state": {"method": "r²SCAN", "program": "dft", "energy_above_hull_meV_per_atom": 30, "magnetic_order": "none"}, "notes_on_the_results": {"notes": ["The bands have a gap of 3.57 eV, against a gap of 3.57 eV without spin–orbit coupling.", "Within 0.3 eV of their top, the valence bands have maxima at Γ (one valley) and at the zone-boundary point k = (0, 1, 0) (one valley, 0.21 eV lower). Here k is in the reciprocal axes of the conventional cell. Valleys with a barrier of under 15 meV between them count as one.", "The values without an axis are for grains of all orientations side by side. In so low a symmetry the axes are the conductivity's principal ones, which are found anew at each doping and temperature. It can conduct under 5% as well along the second and along the third as it does at best, so the coefficient there is of little use."]}, "run_times": {"this_property": ["r²SCAN+SOC single point with band energies, 3 runs (16 atoms, 45 k-points): from 24 s (bands at 54 k-points) to 99 s (bands at 262 k-points) on 16 vCPUs, summing to 2.9 min.", "BoltzTraP2, band interpolation and Boltzmann transport (16 atoms, 7 bands, 443 irreducible k-points): 6 s on 4 vCPUs (AMD EPYC).", "BoltzTraP2, band interpolation and search for valleys (16 atoms, 7 bands, 443 irreducible k-points): 4 s on 4 vCPUs (AMD EPYC).", "Together these used 47 vCPU-minutes."]}}